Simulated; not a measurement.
{"formula": "La2Si2O7", "space_group": "P-1", "property": "point defect", "of": {"defect": "Si vacancy", "site": ["Si", "2i", 0.1634, 0.1942, 0.4118]}, "method": {"name": "r²SCAN supercell at one k-point, searched from several starting structures in PBEsol, corrected for its size, and set against HSE06's band edges", "program": "VASP 6.6.1, with our DFT code for the band edges and the permittivity, and pydefect 0.10.1 for the correction", "known_error": "This sort of defect wasn't checked systematically, but donors' levels deeper than 0.1 eV were 0.4 eV from measured ones on average, and anion vacancies' 0.6 eV; formation energies were 0.5 eV off for Schottky and Frenkel pairs, nearly all in halides, and a like calculation of neutral oxygen vacancies was 0.8 eV off."}, "notes": ["Only the nearest neighbours are listed, so longer bonds may be left out. An element's sites are numbered in the order in which the structure lists them.", "The remaining notes are on the crystal's structure and ground state.", "The gap in r²SCAN is typically 20 to 30% too narrow, by our tests."], "caution": "Some of these results are doubtful; see the notes after them.", "structure": {"cell": {"a": 6.82, "b": 6.875, "c": 12.517, "alpha": 82.84, "beta": 88.3, "gamma": 88.88}, "sites": [["La", "2i", 0.0809, 0.3337, 0.1558], ["La", "2i", 0.2377, 0.7152, 0.3517], ["La", "2i", 0.3226, 0.2631, 0.8615], ["La", "2i", 0.3692, 0.8671, 0.6394], ["Si", "2i", 0.1625, 0.8141, 0.0885], ["Si", "2i", 0.1634, 0.1942, 0.4118], ["Si", "2i", 0.2268, 0.3956, 0.6068], ["Si", "2i", 0.4302, 0.7844, 0.8962], ["O", "2i", 0.0037, 0.3266, 0.9517], ["O", "2i", 0.0182, 0.8663, 0.6546], ["O", "2i", 0.0608, 0.9817, 0.1499], ["O", "2i", 0.0766, 0.4155, 0.7086], ["O", "2i", 0.0926, 0.2832, 0.5242], ["O", "2i", 0.2937, 0.6384, 0.8385], ["O", "2i", 0.2974, 0.3521, 0.3363], ["O", "2i", 0.2995, 0.9035, 0.9827], ["O", "2i", 0.3035, 0.5971, 0.5423], ["O", "2i", 0.3085, 0.67, 0.1655], ["O", "2i", 0.3072, 0.0053, 0.447], ["O", "2i", 0.3804, 0.3151, 0.045], ["O", "2i", 0.4026, 0.2505, 0.6531], ["O", "2i", 0.4886, 0.9621, 0.8039]], "relaxed_in": "r²SCAN", "starting_structure": "a measured one from the Crystallography Open Database"}, "values": {"stable_charges": null, "transition_levels": null, "formation_energy_with_fermi_level_at_valence_band_top_eV": null, "formation_energy_with_fermi_level_in_mid_gap_eV": null}, "ground_state": {"method": "r²SCAN", "program": "our DFT code", "energy_above_hull_meV_per_atom": 0, "magnetic_order": "none"}, "notes_on_the_results": {"notes": ["Charges from +4 to −4 were calculated, in a supercell of 88 atoms whose images lie 9.6 Å apart. There, at one mean-value k-point, away from Γ, VASP relaxed 201 defect structures with PBEsol, and then, with r²SCAN, the best at each charge that the defect held. A relaxation stops, often at its first step in the second functional, once it is predicted to gain under 4 meV more in the first or 8 meV in the second, and that gain is counted. One that runs out of steps may have up to 50 meV left. The size correction (after Kumagai and Oba) uses a static permittivity of 12.8 to 15.3 by axis. Each of three sites of Si had its own search through the charges. The numbers here are for the site Si2, on which the defect costs least in PBEsol at a charge of −4. Of the four sites that Si has, only three were calculated.", "The band edges are HSE06's, by our DFT code, 6.8 eV apart. Aligned by the mean electrostatic potential, HSE06's valence-band top lies 0.76 eV below r²SCAN's, and its conduction-band bottom 0.64 eV above r²SCAN's, whose gap is 5.44 eV with the supercell's settings. Unless it is said below, a deep level stays put while those edges move, so its depth changes by that edge's shift.", "The defect's levels aren't settled, since at a charge of −2 a run didn't finish or didn't settle.", "The study goes on without counting those runs of the defect, so none of the numbers below is settled. As the Fermi level rises through the gap, the defect's charge goes from +3 to +2, then +1, then 0, then −1, then −2, then −3, then −4. (+3/+2) lies 0.49 eV above the valence-band top and 6.34 eV below the conduction-band bottom. (+2/+1) lies 0.95 eV above the valence-band top and 5.89 eV below the conduction-band bottom. (+1/0) lies 1.59 eV above the valence-band top and 5.25 eV below the conduction-band bottom. (0/−1) lies 2.40 eV above the valence-band top and 4.43 eV below the conduction-band bottom. (−1/−2) lies 2.63 eV above the valence-band top and 4.21 eV below the conduction-band bottom. (−2/−3) lies 2.74 eV above the valence-band top and 4.10 eV below the conduction-band bottom. (−3/−4) lies 3.11 eV above the valence-band top and 3.73 eV below the conduction-band bottom.", "At a charge of −4, its 4 nearest O (at first 1.60 to 1.66 Å away) move by 0.3 to 0.5 Å outwards. At a charge of −3, with one unpaired electron and 83% of the atoms' spin on one O, its 4 nearest O (at first 1.60 to 1.66 Å away) move by 0.3 to 0.5 Å outwards. At a charge of −2, one O atom nearby moves 2.3 Å, into the empty site, and then has 1 O at 1.49 Å, while one other O atom moves 1.3 Å away from the site. At a charge of −1, with one unpaired electron and 85% of the atoms' spin on two O, one O atom nearby moves 2.0 Å, into the empty site, and then has 1 O at 1.37 Å. At a charge of 0, one O atom nearby moves 1.5 Å, into the empty site, and then has 2 O at 1.43 to 1.47 Å.", "Formation energy, not settled: 1.83 eV with the Fermi level in mid-gap (1.60 eV at the valence-band top and −11.85 eV at the conduction-band bottom), under the conditions of growth that favour the defect most, with a chemical potential, counted from the element at 0 K, of −7.36 eV for Si, in equilibrium with O₂ gas at 1000 K and 1 bar and solid La₂SiO₅ from the Materials Project. Under the conditions that favour it least, it costs 7.36 eV more. Where the energy is below zero, the defect would form until it had moved the Fermi level.", "At a charge of −3 the defect can capture an electron from the conduction-band bottom, which frees 3.73 eV. Its luminescence isn't settled, since its levels aren't, so these numbers are only for information. The atoms then move, by 4.5 amu^½ Å in mass-weighted distance, and give 1.44 eV to phonons, so the emission peaks at 2.29 eV. Of that relaxation, 0.28 eV is the correction for the cell's size, mostly for the ions' polarisation beyond it. The motion and its forces are only those within the cell. By the forces that set off that motion, the phonons' mean energy is 46 meV, and so the Huang–Rhys factor is 31. That makes the band 0.61 eV wide at half its height in the cold, and 0.72 eV at 300 K. The two states' parabolas cross 0.91 eV up, which is the classical barrier to capture without light. Any error in HSE06's gap passes into these energies.", "At a charge of +2 and −2 at least one starting structure didn't settle, or rearranged the whole cell, and is left out. At a charge of −2 or above, the vacancy's holes can bond the anions around it in many ways. So further starting structures brought those anions together, or moved one towards the empty site. The most promising new structures, if any, were also relaxed in r²SCAN, and count where it finds them clearly lower. A still lower one isn't ruled out. Much of the conduction-band bottom lies on La, whose 4f levels r²SCAN misplaces, so the defect's levels are less sure than usual.", "The levels on the other sites are only for information, and are from r²SCAN's energies, counted from HSE06's valence-band top. On Si4 it costs 0.28 eV more in mid-gap, and has (+2/+1) at 1.15 eV; (+1/0) at 1.77 eV; (0/−1) at 2.20 eV; (−1/−2) at 2.58 eV; (−2/−4) at 3.28 eV. On Si1 it costs 0.69 eV more in mid-gap, and has (+3/+2) at 0.67 eV; (+2/+1) at 1.12 eV; (+1/0) at 1.85 eV; (0/−1) at 2.38 eV; (−1/−2) at 2.83 eV; (−2/−3) at 3.19 eV; (−3/−4) at 3.23 eV, though that isn't settled. On Si1 the levels aren't settled, since at a charge of −1 a run didn't finish or didn't settle. So a lower state on another site may have been missed."]}, "run_times": {"this_property": ["Our DFT code, r²SCAN single point (44 atoms, 16 k-points): 25 s on 4 vCPUs (Intel Xeon 6975P-C).", "Our DFT code, HSE06 single point with band energies (44 atoms, 12 k-points, bands at 8 k-points): 15 min on 16 vCPUs (AMD EPYC).", "Our DFT code, r²SCAN single point with band energies (44 atoms, 36 k-points, bands at 4 k-points): 16 s on 16 vCPUs (AMD EPYC).", "Our DFT code, r²SCAN DFPT Γ-point phonons, permittivity and Born charges with their ground state (44 atoms, 16 k-points, further k-points of its own for the field's response): 1.8 min on 16 vCPUs (AMD EPYC).", "pydefect, finite-size charge corrections, 177 runs: 2 to 5 s each on 4 vCPUs, summing to 6.8 min.", "Its runs, timed or not, include those on the perfect crystal, and any on an element, but not those behind its hull of competing phases."]}}